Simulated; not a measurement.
{"formula": "CuMg14AlO16", "space_group": "P4/mmm", "property": "electric field gradients and quadrupole couplings", "method": {"name": "r²SCAN", "program": "dft", "known_error": "In our tests on 74 crystals, 83 quadrupole couplings of various elements lay typically 10% from the measured ones, and within 25% four times in five, though small ones can be far off."}, "notes": ["The gradients are for atoms at rest. Vzz is the tensor's principal value of largest size. A coupling is the size of eQVzz/h, for the isotope's tabulated quadrupole moment Q (Stone, IAEA, INDC(NDS)-0833, 2021). A site's number counts its element's sites in the structure's order.", "The remaining notes are on the crystal's structure and ground state.", "r²SCAN binds monovalent Cu in oxides too weakly against divalent Cu and the metal, by about 0.1 eV for each Cu atom in our test against measurement. So it makes Cu₂O unstable against CuO and Cu, though the real one is stable.", "r²SCAN puts Cu's and Ag's filled d levels too high, so such a compound's gap is typically 0.8 to 1.5 eV too narrow, and can close."], "caution": "Some of these results are doubtful; see the notes after them.", "structure": {"cell": {"a": 8.441, "c": 4.178}, "sites": [["Cu", "1a", 0, 0, 0], ["Mg", "2f", 0, 0.5, 0], ["Mg", "4j", 0.2447, 0.2447, 0], ["Mg", "4m", 0.2453, 0, 0.5], ["Mg", "4o", 0.2479, 0.5, 0.5], ["Al", "1c", 0.5, 0.5, 0], ["O", "1b", 0, 0, 0.5], ["O", "1d", 0.5, 0.5, 0.5], ["O", "2e", 0, 0.5, 0.5], ["O", "4k", 0.2509, 0.2509, 0.5], ["O", "4l", 0.269, 0, 0], ["O", "4n", 0.2717, 0.5, 0]], "relaxed_in": "r²SCAN", "starting_structure": "a calculated one from the Alexandria database"}, "values": {"sites": {"Cu": {"Vzz_1e21_V_per_m2": -4.87, "asymmetry": 0.0, "Vzz_axis": "along c (towards a neighbouring O)", "isotope": "63Cu", "quadrupole_coupling_size_MHz": 25.9, "highest_NQR_line_MHz": 12.9}, "Mg1": {"Vzz_1e21_V_per_m2": 3.69, "asymmetry": 0.98, "isotope": "25Mg", "quadrupole_coupling_size_MHz": 17.8, "highest_NQR_line_MHz": 4.72}, "Mg2": {"Vzz_1e21_V_per_m2": -0.36, "asymmetry": 0.88, "isotope": "25Mg", "quadrupole_coupling_size_MHz": 1.72, "highest_NQR_line_MHz": 0.463}, "Mg3": {"Vzz_1e21_V_per_m2": 0.39, "asymmetry": 0.45, "isotope": "25Mg", "quadrupole_coupling_size_MHz": 1.89, "highest_NQR_line_MHz": 0.548}, "Mg4": {"Vzz_1e21_V_per_m2": -0.27, "asymmetry": 0.2, "isotope": "25Mg", "quadrupole_coupling_size_MHz": 1.28, "highest_NQR_line_MHz": 0.381}, "Al": {"Vzz_1e21_V_per_m2": 3.04, "asymmetry": 0.0, "isotope": "27Al", "quadrupole_coupling_size_MHz": 10.8, "highest_NQR_line_MHz": 3.23}, "O1": {"Vzz_1e21_V_per_m2": 3.29, "asymmetry": 0.0, "isotope": "17O", "quadrupole_coupling_size_MHz": 2.04, "highest_NQR_line_MHz": 0.611}, "O2": {"Vzz_1e21_V_per_m2": 4.3, "asymmetry": 0.0, "isotope": "17O", "quadrupole_coupling_size_MHz": 2.66, "highest_NQR_line_MHz": 0.799}, "O3": {"Vzz_1e21_V_per_m2": 1.3, "asymmetry": 0.61, "isotope": "17O", "quadrupole_coupling_size_MHz": 0.803, "highest_NQR_line_MHz": 0.227}, "O4": {"Vzz_1e21_V_per_m2": 0.117, "asymmetry": 0.83, "isotope": "17O", "quadrupole_coupling_size_MHz": 0.072, "highest_NQR_line_MHz": 0.02}, "O5": {"Vzz_1e21_V_per_m2": 0.69, "asymmetry": 0.29, "isotope": "17O", "quadrupole_coupling_size_MHz": 0.425, "highest_NQR_line_MHz": 0.125}, "O6": {"Vzz_1e21_V_per_m2": 2.72, "asymmetry": 0.4, "isotope": "17O", "quadrupole_coupling_size_MHz": 1.68, "highest_NQR_line_MHz": 0.491}}}, "ground_state": {"method": "r²SCAN", "program": "dft", "energy_above_hull_meV_per_atom": 71, "magnetic_order": "none"}, "notes_on_the_results": {"notes": ["By Löwdin's projections, Cu's d orbitals hold 9.92 electrons, and dxy + dx²−y² − (dxz + dyz)/2 − dz² is +0.03, with z along the axis of Vzz. These counts move charge from anions to cations, so they compare only between sites with like neighbours, and to about 0.03 electron. A positive imbalance makes Vzz more positive, but uneven p orbitals, which aren't counted, often outweigh it.", "Where the asymmetry is near 1, Vzz's sign and axis say little.", "The remaining notes are on the crystal's structure and ground state.", "Another structure of this formula, one from the Materials Project in space group Pmmm, lies 16 meV per atom below the crystal."]}, "run_times": {"this_property": ["r²SCAN single point with electric field gradients (32 atoms, 160 k-points): 6 s on 16 vCPUs (AMD EPYC).", "r²SCAN single point (32 atoms, 160 k-points): 11 s on 16 vCPUs (AMD EPYC).", "Together these used 4.5 vCPU-minutes."]}}